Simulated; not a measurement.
{"series": "dissociative adsorption, as the reaction changes (crystal: Ge; face: (001)-2×1; cover of the other sites: none; top layers: with its top layer of Si; at the two atoms of one dimer (bare Si and bare Si))", "what_changes": "the reaction", "about": "These values are gathered from the members' own records, and the series may have further members that aren't given here. A pair of members is compared in the methods that have both. The methods disagree on it if two put it in opposite orders, each by more than any stated margin, and it's otherwise too close to tell if one is within that margin. Signs are counted likewise. A percentage is null where the mean size is within the margin. Agreement between methods doesn't show that they're right.", "quantities": [{"quantity": "the barrier from the lowest earlier minimum on the surface to the saddle, in eV", "methods_and_checks": ["Plane-wave PAW DFT on slabs in the DFT code, with no zero-point terms. A learned potential proposed the structures, r²SCAN+rVV10 converged them, and any other method is a single point on those. This sort of step missed our check against measurements. Against 3 measured activation energies of hydrides' and HCl's sticking on Si(001) and Ge(001), with zero-point terms added and the lowest of our mechanisms for each, r²SCAN+rVV10 was off by 0.33 eV on average (98% of their mean size), and too low in each. On the same structures the error was 0.26 eV (77%) in HSE06-D3(BJ), 0.21 eV (62%) in rev-vdW-DF2, 0.19 eV (57%) in RPBE. An apparent activation energy of sticking is only a rough measure of the saddle's energy from the gas. RPBE has no dispersion term, so can put a state that dispersion binds, as it does a large adsorbed molecule, far too high. The methods' agreement is therefore also counted without it."], "members": [{"member": "AsH₃(g) → AsH₂* + H*", "r²SCAN+rVV10": 0.52, "HSE06-D3(BJ)": 0.57, "rev-vdW-DF2": 0.51, "RPBE": 0.5}, {"member": "BH₃(g) → BH₂* + H*", "note": "Its own record lists a doubt. Its path starts with one bond already parted, for which no saddle was located. In its lowest product a fragment is also bonded to a further atom of the surface, and other members may have missed such a form.", "r²SCAN+rVV10": 0.07, "HSE06-D3(BJ)": 0.08, "rev-vdW-DF2": 0.07, "RPBE": 0.07}, {"member": "GeH₄(g) → GeH₃* + H*", "r²SCAN+rVV10": 0.31, "HSE06-D3(BJ)": 0.34, "rev-vdW-DF2": 0.34, "RPBE": 0.2}, {"member": "PH₃(g) → PH₂* + H*", "r²SCAN+rVV10": 0.65, "HSE06-D3(BJ)": 0.72, "rev-vdW-DF2": 0.64, "RPBE": 0.63}, {"member": "SiH₂Cl₂(g) → SiHCl₂* + H*", "r²SCAN+rVV10": 0.18, "HSE06-D3(BJ)": 0.24, "rev-vdW-DF2": 0.22, "RPBE": 0.22}, {"member": "SiH₃CH₃(g) → SiH₂CH₃* + H*", "r²SCAN+rVV10": 0.27, "HSE06-D3(BJ)": 0.31, "rev-vdW-DF2": 0.36, "RPBE": 0.19}, {"member": "SiH₄(g) → SiH₃* + H*", "r²SCAN+rVV10": 0.19, "HSE06-D3(BJ)": 0.21, "rev-vdW-DF2": 0.27, "RPBE": 0.26}, {"member": "Si₂H₆(g) → Si₂H₅* + H*", "r²SCAN+rVV10": 0.19, "HSE06-D3(BJ)": 0.23, "rev-vdW-DF2": 0.28, "RPBE": 0.18}], "agreement": {"margin": 0.03, "all methods but RPBE": {"on_each_member's_sign": {"agree": 8, "disagree": 0}, "on_each_pair's_order": {"agree": 24, "disagree": 0, "too_close_to_tell": 4}}, "all methods": {"on_each_member's_sign": {"agree": 8, "disagree": 0}, "on_each_pair's_order": {"agree": 18, "disagree": 3, "too_close_to_tell": 7}}, "HSE06-D3(BJ) against r²SCAN+rVV10": {"on_each_member's_sign": {"agree": 8, "disagree": 0}, "on_each_pair's_order": {"agree": 24, "disagree": 0, "too_close_to_tell": 4}, "mean_difference": 0.04, "mean_absolute_difference_as_percent_of_the_mean_size": 13.4, "mean_absolute_difference_in_changes_between_members_as_percent_of_their_mean_size": 11.0}, "rev-vdW-DF2 against r²SCAN+rVV10": {"on_each_member's_sign": {"agree": 8, "disagree": 0}, "on_each_pair's_order": {"agree": 24, "disagree": 0, "too_close_to_tell": 4}, "mean_difference": 0.0388, "mean_absolute_difference_as_percent_of_the_mean_size": 14.7, "mean_absolute_difference_in_changes_between_members_as_percent_of_their_mean_size": 23.4}, "RPBE against r²SCAN+rVV10": {"on_each_member's_sign": {"agree": 8, "disagree": 0}, "on_each_pair's_order": {"agree": 18, "disagree": 2, "too_close_to_tell": 8}, "mean_difference": -0.0163, "mean_absolute_difference_as_percent_of_the_mean_size": 14.7, "mean_absolute_difference_in_changes_between_members_as_percent_of_their_mean_size": 31.1}}}, {"quantity": "the largest rise on the whole way from the reactants to the products, any desorption included, in eV", "methods_and_checks": ["Plane-wave PAW DFT on slabs in the DFT code, with no zero-point terms. A learned potential proposed the structures, r²SCAN+rVV10 converged them, and any other method is a single point on those. This sort of step missed our check against measurements. Against 3 measured activation energies of hydrides' and HCl's sticking on Si(001) and Ge(001), with zero-point terms added and the lowest of our mechanisms for each, r²SCAN+rVV10 was off by 0.33 eV on average (98% of their mean size), and too low in each. On the same structures the error was 0.26 eV (77%) in HSE06-D3(BJ), 0.21 eV (62%) in rev-vdW-DF2, 0.19 eV (57%) in RPBE. An apparent activation energy of sticking is only a rough measure of the saddle's energy from the gas. RPBE has no dispersion term, so can put a state that dispersion binds, as it does a large adsorbed molecule, far too high. The methods' agreement is therefore also counted without it."], "members": [{"member": "AsH₃(g) → AsH₂* + H*", "r²SCAN+rVV10": 0.52, "HSE06-D3(BJ)": 0.57, "rev-vdW-DF2": 0.51, "RPBE": 0.5}, {"member": "BH₃(g) → BH₂* + H*", "note": "Its own record lists a doubt. Its path starts with one bond already parted, for which no saddle was located. In its lowest product a fragment is also bonded to a further atom of the surface, and other members may have missed such a form.", "r²SCAN+rVV10": 0.07, "HSE06-D3(BJ)": 0.08, "rev-vdW-DF2": 0.07, "RPBE": 0.07}, {"member": "GeH₄(g) → GeH₃* + H*", "r²SCAN+rVV10": 0.31, "HSE06-D3(BJ)": 0.34, "rev-vdW-DF2": 0.34, "RPBE": 0.3}, {"member": "PH₃(g) → PH₂* + H*", "r²SCAN+rVV10": 0.65, "HSE06-D3(BJ)": 0.72, "rev-vdW-DF2": 0.64, "RPBE": 0.63}, {"member": "SiH₂Cl₂(g) → SiHCl₂* + H*", "r²SCAN+rVV10": 0.18, "HSE06-D3(BJ)": 0.24, "rev-vdW-DF2": 0.22, "RPBE": 0.39}, {"member": "SiH₃CH₃(g) → SiH₂CH₃* + H*", "r²SCAN+rVV10": 0.27, "HSE06-D3(BJ)": 0.31, "rev-vdW-DF2": 0.36, "RPBE": 0.28}, {"member": "SiH₄(g) → SiH₃* + H*", "r²SCAN+rVV10": 0.19, "HSE06-D3(BJ)": 0.21, "rev-vdW-DF2": 0.27, "RPBE": 0.3}, {"member": "Si₂H₆(g) → Si₂H₅* + H*", "r²SCAN+rVV10": 0.19, "HSE06-D3(BJ)": 0.23, "rev-vdW-DF2": 0.28, "RPBE": 0.36}], "agreement": {"margin": 0.03, "all methods but RPBE": {"on_each_member's_sign": {"agree": 8, "disagree": 0}, "on_each_pair's_order": {"agree": 24, "disagree": 0, "too_close_to_tell": 4}}, "all methods": {"on_each_member's_sign": {"agree": 8, "disagree": 0}, "on_each_pair's_order": {"agree": 18, "disagree": 5, "too_close_to_tell": 5}}, "HSE06-D3(BJ) against r²SCAN+rVV10": {"on_each_member's_sign": {"agree": 8, "disagree": 0}, "on_each_pair's_order": {"agree": 24, "disagree": 0, "too_close_to_tell": 4}, "mean_difference": 0.04, "mean_absolute_difference_as_percent_of_the_mean_size": 13.4, "mean_absolute_difference_in_changes_between_members_as_percent_of_their_mean_size": 11.0}, "rev-vdW-DF2 against r²SCAN+rVV10": {"on_each_member's_sign": {"agree": 8, "disagree": 0}, "on_each_pair's_order": {"agree": 24, "disagree": 0, "too_close_to_tell": 4}, "mean_difference": 0.0388, "mean_absolute_difference_as_percent_of_the_mean_size": 14.7, "mean_absolute_difference_in_changes_between_members_as_percent_of_their_mean_size": 23.4}, "RPBE against r²SCAN+rVV10": {"on_each_member's_sign": {"agree": 8, "disagree": 0}, "on_each_pair's_order": {"agree": 18, "disagree": 4, "too_close_to_tell": 6}, "mean_difference": 0.0562, "mean_absolute_difference_as_percent_of_the_mean_size": 23.1, "mean_absolute_difference_in_changes_between_members_as_percent_of_their_mean_size": 47.3}}}, {"quantity": "the saddle's energy from the gas, in eV", "methods_and_checks": ["Plane-wave PAW DFT on slabs in the DFT code, with no zero-point terms. A learned potential proposed the structures, r²SCAN+rVV10 converged them, and any other method is a single point on those. This sort of step missed our check against measurements. Against 3 measured activation energies of hydrides' and HCl's sticking on Si(001) and Ge(001), with zero-point terms added and the lowest of our mechanisms for each, r²SCAN+rVV10 was off by 0.33 eV on average (98% of their mean size), and too low in each. On the same structures the error was 0.26 eV (77%) in HSE06-D3(BJ), 0.21 eV (62%) in rev-vdW-DF2, 0.19 eV (57%) in RPBE. An apparent activation energy of sticking is only a rough measure of the saddle's energy from the gas. RPBE has no dispersion term, so can put a state that dispersion binds, as it does a large adsorbed molecule, far too high. The methods' agreement is therefore also counted without it."], "members": [{"member": "AsH₃(g) → AsH₂* + H*", "r²SCAN+rVV10": -0.45, "HSE06-D3(BJ)": -0.56, "rev-vdW-DF2": -0.27, "RPBE": 0.11}, {"member": "BH₃(g) → BH₂* + H*", "note": "Its own record lists a doubt. Its path starts with one bond already parted, for which no saddle was located. In its lowest product a fragment is also bonded to a further atom of the surface, and other members may have missed such a form.", "r²SCAN+rVV10": -2.15, "HSE06-D3(BJ)": -2.08, "rev-vdW-DF2": -1.84, "RPBE": -1.54}, {"member": "GeH₄(g) → GeH₃* + H*", "r²SCAN+rVV10": -0.15, "HSE06-D3(BJ)": -0.21, "rev-vdW-DF2": -0.04, "RPBE": 0.3}, {"member": "PH₃(g) → PH₂* + H*", "r²SCAN+rVV10": -0.62, "HSE06-D3(BJ)": -0.65, "rev-vdW-DF2": -0.42, "RPBE": -0.05}, {"member": "SiH₂Cl₂(g) → SiHCl₂* + H*", "r²SCAN+rVV10": -0.25, "HSE06-D3(BJ)": -0.38, "rev-vdW-DF2": -0.13, "RPBE": 0.36}, {"member": "SiH₃CH₃(g) → SiH₂CH₃* + H*", "r²SCAN+rVV10": -0.33, "HSE06-D3(BJ)": -0.4, "rev-vdW-DF2": -0.15, "RPBE": 0.28}, {"member": "SiH₄(g) → SiH₃* + H*", "r²SCAN+rVV10": -0.19, "HSE06-D3(BJ)": -0.25, "rev-vdW-DF2": -0.03, "RPBE": 0.3}, {"member": "Si₂H₆(g) → Si₂H₅* + H*", "r²SCAN+rVV10": -0.42, "HSE06-D3(BJ)": -0.57, "rev-vdW-DF2": -0.26, "RPBE": 0.36}], "agreement": {"margin": 0.03, "all methods but RPBE": {"on_each_member's_sign": {"agree": 7, "disagree": 0, "too_close_to_tell": 1}, "on_each_pair's_order": {"agree": 25, "disagree": 0, "too_close_to_tell": 3}}, "all methods": {"on_each_member's_sign": {"agree": 2, "disagree": 6}, "on_each_pair's_order": {"agree": 17, "disagree": 5, "too_close_to_tell": 6}}, "HSE06-D3(BJ) against r²SCAN+rVV10": {"on_each_member's_sign": {"agree": 8, "disagree": 0}, "on_each_pair's_order": {"agree": 26, "disagree": 0, "too_close_to_tell": 2}, "mean_difference": -0.0675, "mean_absolute_difference_as_percent_of_the_mean_size": 14.9, "mean_absolute_difference_in_changes_between_members_as_percent_of_their_mean_size": 13.1}, "rev-vdW-DF2 against r²SCAN+rVV10": {"on_each_member's_sign": {"agree": 7, "disagree": 0, "too_close_to_tell": 1}, "on_each_pair's_order": {"agree": 25, "disagree": 0, "too_close_to_tell": 3}, "mean_difference": 0.177, "mean_absolute_difference_as_percent_of_the_mean_size": 31.1, "mean_absolute_difference_in_changes_between_members_as_percent_of_their_mean_size": 11.2}, "RPBE against r²SCAN+rVV10": {"on_each_member's_sign": {"agree": 2, "disagree": 6}, "on_each_pair's_order": {"agree": 18, "disagree": 5, "too_close_to_tell": 5}, "mean_difference": 0.585, "mean_absolute_difference_as_percent_of_the_mean_size": 102.6, "mean_absolute_difference_in_changes_between_members_as_percent_of_their_mean_size": 18.4}}}, {"quantity": "the adsorption energy, in eV", "methods_and_checks": ["Plane-wave PAW DFT on slabs in the DFT code, with no zero-point terms. A learned potential proposed the structures, r²SCAN+rVV10 converged them, and any other method is a single point on those. This sort of step missed our check against measurements. Against 3 measured activation energies of hydrides' and HCl's sticking on Si(001) and Ge(001), with zero-point terms added and the lowest of our mechanisms for each, r²SCAN+rVV10 was off by 0.33 eV on average (98% of their mean size), and too low in each. On the same structures the error was 0.26 eV (77%) in HSE06-D3(BJ), 0.21 eV (62%) in rev-vdW-DF2, 0.19 eV (57%) in RPBE. An apparent activation energy of sticking is only a rough measure of the saddle's energy from the gas. RPBE has no dispersion term, so can put a state that dispersion binds, as it does a large adsorbed molecule, far too high. The methods' agreement is therefore also counted without it."], "members": [{"member": "AsH₃(g) → AsH₂* + H*", "r²SCAN+rVV10": -0.98, "HSE06-D3(BJ)": -1.14, "rev-vdW-DF2": -0.78, "RPBE": -0.39}, {"member": "GeH₄(g) → GeH₃* + H*", "r²SCAN+rVV10": -0.46, "HSE06-D3(BJ)": -0.56, "rev-vdW-DF2": -0.38, "RPBE": 0.11}, {"member": "PH₃(g) → PH₂* + H*", "r²SCAN+rVV10": -1.27, "HSE06-D3(BJ)": -1.37, "rev-vdW-DF2": -1.07, "RPBE": -0.67}, {"member": "SiH₂Cl₂(g) → SiHCl₂* + H*", "r²SCAN+rVV10": -0.43, "HSE06-D3(BJ)": -0.63, "rev-vdW-DF2": -0.35, "RPBE": 0.39}, {"member": "SiH₃CH₃(g) → SiH₂CH₃* + H*", "r²SCAN+rVV10": -0.6, "HSE06-D3(BJ)": -0.71, "rev-vdW-DF2": -0.51, "RPBE": 0.09}, {"member": "SiH₄(g) → SiH₃* + H*", "r²SCAN+rVV10": -0.38, "HSE06-D3(BJ)": -0.45, "rev-vdW-DF2": -0.3, "RPBE": 0.04}, {"member": "Si₂H₆(g) → Si₂H₅* + H*", "r²SCAN+rVV10": -0.6, "HSE06-D3(BJ)": -0.79, "rev-vdW-DF2": -0.54, "RPBE": 0.18}], "agreement": {"margin": 0.03, "all methods but RPBE": {"on_each_member's_sign": {"agree": 7, "disagree": 0}, "on_each_pair's_order": {"agree": 19, "disagree": 0, "too_close_to_tell": 2}}, "all methods": {"on_each_member's_sign": {"agree": 2, "disagree": 5}, "on_each_pair's_order": {"agree": 13, "disagree": 7, "too_close_to_tell": 1}}, "HSE06-D3(BJ) against r²SCAN+rVV10": {"on_each_member's_sign": {"agree": 7, "disagree": 0}, "on_each_pair's_order": {"agree": 19, "disagree": 0, "too_close_to_tell": 2}, "mean_difference": -0.133, "mean_absolute_difference_as_percent_of_the_mean_size": 19.7, "mean_absolute_difference_in_changes_between_members_as_percent_of_their_mean_size": 16.1}, "rev-vdW-DF2 against r²SCAN+rVV10": {"on_each_member's_sign": {"agree": 7, "disagree": 0}, "on_each_pair's_order": {"agree": 19, "disagree": 0, "too_close_to_tell": 2}, "mean_difference": 0.113, "mean_absolute_difference_as_percent_of_the_mean_size": 16.7, "mean_absolute_difference_in_changes_between_members_as_percent_of_their_mean_size": 17.1}, "RPBE against r²SCAN+rVV10": {"on_each_member's_sign": {"agree": 2, "disagree": 5}, "on_each_pair's_order": {"agree": 13, "disagree": 5, "too_close_to_tell": 3}, "mean_difference": 0.639, "mean_absolute_difference_as_percent_of_the_mean_size": 94.7, "mean_absolute_difference_in_changes_between_members_as_percent_of_their_mean_size": 44.0}}}, {"quantity": "the reaction energy, in eV", "methods_and_checks": ["Plane-wave PAW DFT on slabs in the DFT code, with no zero-point terms. A learned potential proposed the structures, r²SCAN+rVV10 converged them, and any other method is a single point on those. This sort of step missed our check against measurements. Against 3 measured activation energies of hydrides' and HCl's sticking on Si(001) and Ge(001), with zero-point terms added and the lowest of our mechanisms for each, r²SCAN+rVV10 was off by 0.33 eV on average (98% of their mean size), and too low in each. On the same structures the error was 0.26 eV (77%) in HSE06-D3(BJ), 0.21 eV (62%) in rev-vdW-DF2, 0.19 eV (57%) in RPBE. An apparent activation energy of sticking is only a rough measure of the saddle's energy from the gas. RPBE has no dispersion term, so can put a state that dispersion binds, as it does a large adsorbed molecule, far too high. The methods' agreement is therefore also counted without it."], "members": [{"member": "AsH₃(g) → AsH₂* + H*", "r²SCAN+rVV10": -2.55, "HSE06-D3(BJ)": -2.59, "rev-vdW-DF2": -2.22, "RPBE": -1.85}, {"member": "BH₃(g) → BH₂* + H*", "note": "Its own record lists a doubt. In its lowest product a fragment is also bonded to a further atom of the surface, and other members may have missed such a form.", "r²SCAN+rVV10": -2.37, "HSE06-D3(BJ)": -2.31, "rev-vdW-DF2": -2.09, "RPBE": -1.74}, {"member": "GeH₄(g) → GeH₃* + H*", "r²SCAN+rVV10": -2.42, "HSE06-D3(BJ)": -2.45, "rev-vdW-DF2": -2.1, "RPBE": -1.76}, {"member": "PH₃(g) → PH₂* + H*", "r²SCAN+rVV10": -2.41, "HSE06-D3(BJ)": -2.42, "rev-vdW-DF2": -2.08, "RPBE": -1.72}, {"member": "SiH₂Cl₂(g) → SiHCl₂* + H*", "note": "In RPBE another of its products lies lower.", "r²SCAN+rVV10": -2.47, "HSE06-D3(BJ)": -2.59, "rev-vdW-DF2": -2.17, "RPBE": -1.56}, {"member": "SiH₃CH₃(g) → SiH₂CH₃* + H*", "r²SCAN+rVV10": -2.36, "HSE06-D3(BJ)": -2.41, "rev-vdW-DF2": -2.04, "RPBE": -1.62}, {"member": "SiH₄(g) → SiH₃* + H*", "r²SCAN+rVV10": -2.3, "HSE06-D3(BJ)": -2.34, "rev-vdW-DF2": -1.98, "RPBE": -1.65}, {"member": "Si₂H₆(g) → Si₂H₅* + H*", "r²SCAN+rVV10": -2.53, "HSE06-D3(BJ)": -2.64, "rev-vdW-DF2": -2.18, "RPBE": -1.52}], "agreement": {"margin": 0.03, "all methods but RPBE": {"on_each_member's_sign": {"agree": 8, "disagree": 0}, "on_each_pair's_order": {"agree": 19, "disagree": 2, "too_close_to_tell": 7}}, "all methods": {"on_each_member's_sign": {"agree": 8, "disagree": 0}, "on_each_pair's_order": {"agree": 8, "disagree": 13, "too_close_to_tell": 7}}, "HSE06-D3(BJ) against r²SCAN+rVV10": {"on_each_member's_sign": {"agree": 8, "disagree": 0}, "on_each_pair's_order": {"agree": 22, "disagree": 0, "too_close_to_tell": 6}, "mean_difference": -0.0425, "mean_absolute_difference_as_percent_of_the_mean_size": 2.4, "mean_absolute_difference_in_changes_between_members_as_percent_of_their_mean_size": 62.5}, "rev-vdW-DF2 against r²SCAN+rVV10": {"on_each_member's_sign": {"agree": 8, "disagree": 0}, "on_each_pair's_order": {"agree": 22, "disagree": 0, "too_close_to_tell": 6}, "mean_difference": 0.319, "mean_absolute_difference_as_percent_of_the_mean_size": 13.1, "mean_absolute_difference_in_changes_between_members_as_percent_of_their_mean_size": 23.0}, "RPBE against r²SCAN+rVV10": {"on_each_member's_sign": {"agree": 8, "disagree": 0}, "on_each_pair's_order": {"agree": 11, "disagree": 11, "too_close_to_tell": 6}, "mean_difference": 0.749, "mean_absolute_difference_as_percent_of_the_mean_size": 30.9, "mean_absolute_difference_in_changes_between_members_as_percent_of_their_mean_size": 144.7}}}]}